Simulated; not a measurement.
{"step": "Al(CH3)3Br* → Al(CH3)3* + Br*", "face": "Al₃Ti(110)", "about": "Part of a network of reactions for the thermal atomic layer deposition of Al3Ti on itself. The slab was cut from the crystal at rev-vdW-DF2's lattice (a = 3.833, c = 8.610 Å), and is 8.1 Å thick, with its lowest 57% of atoms held and Al outermost. In rev-vdW-DF2 it had the lowest surface energy of 23 endings of 9 low-index faces that aren't polar, each in its smallest cell, at chemical potentials midway between those of the film's equilibria with its two neighbouring solids. In rev-vdW-DF2's tests of this slab with Cl, CO and an adatom, a finer k-mesh than the energies' moved an energy of adsorption by up to 0.03 eV (1.9%), a wider cell (where the site was the same) by 0.007 eV (0.5%), and more held layers by 0.07 eV (4.5%), where the percentages are of those energies' mean size.", "method": "Plane-wave PAW DFT in our DFT code. rev-vdW-DF2 made the structures and vibrations, from starts that learned potentials proposed, and r²SCAN+rVV10, optB88-vdW and RPBE are single points on those structures. optB88-vdW is close kin to rev-vdW-DF2, so their agreement shows little, and RPBE has no dispersion, so it binds large fragments too weakly. A star marks what is adsorbed. Each fragment is alone in its cell on a clean face, where a film that grows is crowded and rough. Energies are electronic, with no zero-point energy unless they say so. The slab is Al66Ti18, with its lowest 48 atoms held, in a cell of 1.40 nm² by 27.5 Å, with a dipole correction. Its k-mesh is 2×2 shifted for structures and 3×3 shifted for energies, which are extrapolated from a Gaussian smearing of 0.2 eV. Each energy had a search for lower electronic states. rev-vdW-DF2's also tested for a magnet, and the other methods have spin only where it found one. Wavenumbers are with the slab held still, so by the reduced mass the stretch of a bond to one of its atoms is too low, by up to about half where that atom is much the lighter. Reactants and products are each at their lowest found, and apart, from runs that aren't among those timed here. For a metal complex that any cycle doses, a whole silane, H2, O2, O3 and N2O, that is only among the forms in which it lands from the gas. Atoms count as bonded within 1.22 times the sum of their covalent radii plus 0.1 Å, and hollows of different stacking aren't told apart.", "search": "The learned potential PET-MAD began 18 scans and 40 guesses with the bonds half made, and refined the lowest, which it also tried at 24 other places. Another learned potential climbed from 32 copies of the lowest tops. DFT tried 3 of the lowest paths, and a lower one may exist. Moves between sites and conformers are taken to be faster than the step. One calculator jumped between all these structures, which is the likely cause of any warning on its trajectory's energy.", "known_errors": ["Against 15 barriers of small molecules on Ru, Rh, Ir and NiAl, derived from measurements (three are those of functionals that match molecular beams, one of them RPBE), the mean absolute error was 0.41 eV (46% of the mean size) in rev-vdW-DF2, 0.50 (55%) in r²SCAN+rVV10, 0.35 (39%) in optB88-vdW and 0.16 (18%) in RPBE. On average rev-vdW-DF2 put the 7 from the gas 0.56 eV (77%) too low, the 5 splittings on the surface 0.29 eV (31%) too low and the 3 recombinations 0.28 eV (22%) too high. In rev-vdW-DF2, 29 differences between them of over 0.2 eV (0.87 on average) were 58% off, and 86% had the right sign. So rev-vdW-DF2 missed our pass mark (0.2 eV and 25%, with differences under 50% off and 85% right in sign). RPBE met it. Trends between faces are barely tested. No measured case had a halogen, a precursor or a large ligand, or was on Mo or a silicide.", "In all 26 whole reactions that were checked against tabulated enthalpies (of metal halides, carbonyls and RuO₄), all four methods put the way from the gaseous precursor to the film too far uphill, by a mean 1.6 to 1.9 eV a molecule (47% to 57% of the mean size). Their spread doesn't show this error, and how it's shared among the steps is unknown.", "A random 162 steps were searched again on PET-MAD alone, about three times as hard and from another seed. In rev-vdW-DF2 its top was over 0.1 eV lower (about 14% of a typical barrier) in 24, and that much higher in 11. Only 10 of the lower ones were converged saddles that lead to the products, and those were at most 0.5 eV lower.", "As a test of the program alone, VASP made r²SCAN+rVV10 single points on the same structures for 1099 steps of smaller fragments without spin. Its barriers differed from our DFT code's by a mean 0.004 eV (0.6% of their mean size), and by at most 0.03."], "outcome": "On the lowest proposed path DFT couldn't converge this step's saddle, so the barrier is only an estimate, which may be too high or too low. The top is no stationary point: DFT relaxed it with its reacting coordinates held where PET-MAD's path was highest, and with springs on any other bond within the adsorbate that was about to part. ", "reaction_energy_eV": {"rev-vdW-DF2": -0.31, "r²SCAN+rVV10": -0.47, "optB88-vdW": -0.16, "RPBE": -0.08, "range": "0.39 eV, 153% of their mean size (0.31 eV without RPBE)", "signs": "agree"}, "in_rev-vdW-DF2": {"apart": {"Al(CH3)3Br*": "Br to 1 Al", "Al(CH3)3*": "Al to 2 Al and 1 Ti; C to 1 Al (×2)", "Br*": "Br to 2 Al"}, "at_the_top": {"bonds_to_the_slab_Å": {"Br2–Al(s)": [2.55, 2.64]}, "own_bonds_Å": {"Al1–C3": 1.97, "Al1–C7": 1.97, "Al1–C11": 1.96}, "bader_charge_e": -0.86, "bader_charges_e": {"Al1": 2.25, "Br2": -0.8, "C3": -0.73, "C7": -0.72, "C11": -0.72}, "work_function_eV": {"clean": 4.3, "with_it": 4.44}, "largest_move_of_a_slab_atom_Å": 0.07, "wavenumbers_cm-1": "31i 10 35 37 43 47 62 71 88 102 110 134 164 169 172 500 529 552 569 617 632 684 724 730 1155 1166 1184 1387 1388 1393 1396 1400 1406 2899 2900 2924 2962 2966 2986 2990 2997 3018", "structure_Å": "Al1 0.00 0.00 3.92; Br2 2.50 1.87 2.23; C3 -1.85 0.11 3.25; H4 -2.00 -0.37 2.27; H5 -2.25 1.14 3.20; H6 -2.51 -0.43 3.96; C7 1.09 -1.57 3.45; H8 0.47 -2.43 3.13; H9 1.75 -1.91 4.26; H10 1.75 -1.31 2.60; C11 0.57 1.31 5.26; H12 0.02 1.14 6.21; H13 0.32 2.34 4.95; H14 1.64 1.28 5.49; Al(s) 1.18 1.84 0.04; Al(s) 3.97 1.84 0.04"}}, "run_times": ["a search for a fragment's poses with the learned potential PET-MAD (98 atoms): 577 s on 16 vCPUs (AMD EPYC).", "a search for a step's saddles with the learned potential PET-MAD (98 atoms): 1,074 s on 16 vCPUs (Intel Xeon).", "rev-vdW-DF2 search for a saddle and its ends in our DFT code, with the learned potential PET-MAD choosing the steps (98 atoms): 2,914 s on 16 vCPUs (Intel Xeon).", "rev-vdW-DF2 relaxation of a slab in our DFT code (84 atoms): 22 s on 16 vCPUs (AMD EPYC).", "rev-vdW-DF2 single point on a slab in our DFT code, with a search for lower electronic states, 3 runs (84 to 98 atoms): 15 to 396 s each on 16 vCPUs (AMD EPYC, Intel Xeon).", "r²SCAN+rVV10 single point on a slab in our DFT code, with a search for lower electronic states, 2 runs (84 to 98 atoms): 85 to 183 s each on 16 vCPUs (AMD EPYC, Intel Xeon).", "optB88-vdW single point on a slab in our DFT code, with a search for lower electronic states, 2 runs (84 to 98 atoms): 29 to 76 s each on 16 vCPUs (AMD EPYC, Intel Xeon).", "RPBE single point on a slab in our DFT code, with a search for lower electronic states, 2 runs (84 to 98 atoms): 21 to 51 s each on 16 vCPUs (AMD EPYC, Intel Xeon).", "searches for saddles and their ends with a learned potential, and not DFT (98 atoms): 16 s on one shared H100.", "rev-vdW-DF2 force constants of an adsorbate by finite differences in our DFT code, 3 runs (98 atoms): 475 to 722 s each on 16 vCPUs (Intel Xeon)."]}